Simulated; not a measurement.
{"formula": "Ni2Mn3Ti(PO4)6", "space_group": "P1", "property": "effective masses", "method": {"name": "r²SCAN+U without spin–orbit coupling or phonons, as the bare bands' conductivity masses, averaged over each edge's carriers at 300 K", "program": "The DFT code and BoltzTraP2 26.3.1"}, "notes": ["A carrier's mass is the harmonic mean over directions.", "The distance to the next band is the least at one k-point, among the states within 0.1 eV of the edge.", "A density-of-states mass is that of one band with both spins which would hold as many carriers.", "The moments are held in their order, which a real crystal may have lost at 300 K. Another order, even of nearly the same energy, can halve or double a heavy mass.", "Values are capped at 50 mₑ. A heavier mass is only rough, and the interpolation's noise can make it far too light.", "These masses can depend strongly on the U, and with the same U two codes differed by a quarter in one of our tests. Real carriers in such a crystal may hop as small polarons, which are left out.", "Coordinates of k are in the reciprocal axes of the conventional cell.", "The remaining notes are on the crystal's structure and ground state.", "In our tests on oxides, the gap in r²SCAN with a U missed measured ones by 0.5 eV on average, and was about as often too wide as too narrow.", "r²SCAN+U can choose the wrong magnetic order, or give one to a crystal that really has none.", "With a U, an order of the d orbitals can distort a crystal far more than it really does."], "caution": "Some of these results are doubtful; see the notes after them.", "structure": {"cell": {"a": 8.231, "b": 8.434, "c": 8.445, "alpha": 119.89, "beta": 118.56, "gamma": 90.02}, "sites": [["Ni", "1a", 0, 0, 0], ["Ni", "1a", 0.4985, 0.4974, 0.9942], ["Mn", "1a", 0.1394, 0.855, 0.71], ["Mn", "1a", 0.3644, 0.6415, 0.2855], ["Mn", "1a", 0.6426, 0.357, 0.716], ["Ti", "1a", 0.8549, 0.1386, 0.2838], ["P", "1a", 0.0424, 0.2432, 0.7841], ["P", "1a", 0.2534, 0.457, 0.4973], ["P", "1a", 0.4516, 0.9617, 0.2166], ["P", "1a", 0.5467, 0.0445, 0.7933], ["P", "1a", 0.7517, 0.5435, 0.5031], ["P", "1a", 0.955, 0.7414, 0.1953], ["O", "1a", 0.0541, 0.0815, 0.8238], ["O", "1a", 0.0948, 0.257, 0.3239], ["O", "1a", 0.1176, 0.6792, 0.1696], ["O", "1a", 0.1909, 0.6168, 0.6217], ["O", "1a", 0.2396, 0.3974, 0.9391], ["O", "1a", 0.2523, 0.9463, 0.0495], ["O", "1a", 0.3146, 0.4911, 0.3718], ["O", "1a", 0.3835, 0.0091, 0.8205], ["O", "1a", 0.417, 0.4405, 0.681], ["O", "1a", 0.4531, 0.7627, 0.1824], ["O", "1a", 0.5029, 0.1217, 0.444], ["O", "1a", 0.5222, 0.8917, 0.5842], ["O", "1a", 0.5581, 0.2467, 0.8272], ["O", "1a", 0.5902, 0.5491, 0.3127], ["O", "1a", 0.6081, 0.0072, 0.1821], ["O", "1a", 0.6832, 0.501, 0.6206], ["O", "1a", 0.7481, 0.0731, 0.9816], ["O", "1a", 0.7517, 0.5788, 0.0116], ["O", "1a", 0.8272, 0.3852, 0.3957], ["O", "1a", 0.8834, 0.316, 0.8167], ["O", "1a", 0.9113, 0.7412, 0.6838], ["O", "1a", 0.9349, 0.9057, 0.1573], ["O", "1a", 0.9778, 0.7975, 0.4047], ["O", "1a", 0.9825, 0.1638, 0.5498]], "relaxed_in": "r²SCAN+U (U = 2.4 eV on Ni, 1.7 eV on Mn and 1.4 eV on Ti)", "starting_structure": "a calculated one from the Materials Project"}, "values": {"electron_mass_mₑ": 1.3, "electron_masses_by_direction_mₑ": {"along [1−10]": 0.86, "at 3° from [110]": 0.91, "at 2° from the normal to the ab plane": "over 50"}, "electron_density_of_states_mass_mₑ": 1.6, "effective_density_of_conduction_states_at_300_K_per_cm3": 5e+19, "conduction_bottom_at": "zone-boundary point k = (0, 0, 0.5)", "distance_to_the_next_conduction_band_of_its_spin_eV": 0.22, "distance_to_the_conduction_bottom_of_the_other_spin_eV": 0.79, "hole_mass_mₑ": 12, "hole_masses_by_direction_mₑ": {"at 2° from the normal to the ab plane": 4.8, "at 22° from b": 35, "at 22° from a": "over 50"}, "hole_density_of_states_mass_mₑ": 11, "effective_density_of_valence_states_at_300_K_per_cm3": 8.8e+20, "valence_top_at": "zone-boundary point k = (0.5, 0, −0.5)", "distance_to_the_next_valence_band_of_its_spin_eV": 0.65, "distance_to_the_valence_top_of_the_other_spin_eV": 0.02}, "ground_state": {"method": "r²SCAN+U", "program": "dft", "energy_above_hull_meV_per_atom": 42, "magnetic_order": "ferrimagnetic"}, "notes_on_the_results": {"notes": ["Electrons, whose edge lies at the zone-boundary point k = (0, 0, 0.5): 0.86 mₑ along [1−10], 0.91 at 3° from [110] and 52 at 2° from the normal to the ab plane, with a harmonic mean of 1.32. Their density-of-states mass, that of one band with both spins which would hold as many carriers as all their valleys do, is 1.58 mₑ. At the edge's own wavevector, the next band of its spin lies 0.32 eV higher. Among the states within 0.1 eV of the edge, that vertical distance falls to about 0.22 eV. The other spin's edge lies about 0.79 eV higher.", "Holes, whose edge lies at the zone-boundary point k = (0.5, 0, −0.5): 4.85 mₑ at 2° from the normal to the ab plane, 34.9 at 22° from b and 51 at 22° from a, with a harmonic mean of 11.8. Their density-of-states mass, that of one band with both spins which would hold as many carriers as all their valleys do, is 10.7 mₑ. At the edge's own wavevector, the next band of its spin lies 0.78 eV lower. Among the states within 0.1 eV of the edge, that vertical distance falls to about 0.65 eV. The other spin's edge lies about 0.02 eV lower.", "The gap of these bands, 0.80 eV, is well under HSE06's, 2.12, but HSE06 can overstate the gaps of such compounds, so either may be the nearer.", "The remaining notes are on the crystal's structure and ground state.", "The crystal's relaxation began in space group R3 with 36 atoms in the primitive cell, and didn't keep that symmetry."], "on_the_method": {"known_error": "We have no test on magnets or on bands as narrow as its holes', whose masses depend strongly on the functional and the U, and whose real carriers often hop as small polarons."}}, "run_times": {"this_property": ["r²SCAN+U single point with band energies, 5 runs (36 atoms, 144 k-points, spin-polarised): from 2.5 min (bands at 63 k-points) to 8.7 min (bands at 320 k-points) on 16 vCPUs (AMD EPYC), summing to 28 min.", "BoltzTraP2, band interpolation and Boltzmann transport (36 atoms, 4 bands, 587 irreducible k-points): 5 s on 4 vCPUs (AMD EPYC).", "Together these used 7.6 vCPU-hours."]}}